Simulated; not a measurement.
{"step": "N2H4* + I* → NH2NH* + HI*", "face": "Mo(111)", "about": "Part of a network of reactions for the thermal atomic layer deposition of Mo on itself. The slab was cut from the crystal at rev-vdW-DF2's lattice (a = 3.149 Å), and is 9.7 Å thick, with its lowest 50% of atoms held. In rev-vdW-DF2 its surface energy is 8% above that of the lowest face that was tried, (110). In rev-vdW-DF2's tests of this slab with Cl, CO and an adatom, a finer k-mesh than the energies' moved an energy of adsorption by up to 0.03 eV (1.5%), a wider cell (where the site was the same) by 0.010 eV (0.6%), and more held layers by 0.06 eV (3.7%), where the percentages are of those energies' mean size.", "method": "Plane-wave PAW DFT in our DFT code. rev-vdW-DF2 made the structures and vibrations, from starts that learned potentials proposed, and r²SCAN+rVV10, optB88-vdW and RPBE are single points on those structures. optB88-vdW is close kin to rev-vdW-DF2, so their agreement shows little, and RPBE has no dispersion, so it binds large fragments too weakly. A star marks what is adsorbed. Each fragment is alone in its cell on a clean face, where a film that grows is crowded and rough. Energies are electronic, with no zero-point energy unless they say so. The slab is Mo84, with its lowest 42 atoms held, in a cell of 1.20 nm² by 27.5 Å, with a dipole correction. Its k-mesh is 2×2 shifted for structures and 3×3 shifted for energies, which are extrapolated from a Gaussian smearing of 0.2 eV. Each energy had a search for lower electronic states. rev-vdW-DF2's also tested for a magnet, and the other methods have spin only where it found one. Wavenumbers are with the slab held still, so by the reduced mass the stretch of a bond to one of its atoms is too low, by up to about half where that atom is much the lighter. Reactants and products are each at their lowest found, and apart, from runs that aren't among those timed here. Atoms count as bonded within 1.22 times the sum of their covalent radii plus 0.1 Å, and hollows of different stacking aren't told apart.", "search": "The learned potential PET-MAD began 36 scans and 80 guesses with the bonds half made, and refined the lowest, which it also tried at 24 other places. Another learned potential climbed from 32 copies of the lowest tops. DFT tried 2 of the lowest paths, and a lower one may exist. Moves between sites and conformers are taken to be faster than the step. One calculator jumped between all these structures, which is the likely cause of any warning on its trajectory's energy.", "known_errors": ["Against 15 barriers of small molecules on Ru, Rh, Ir and NiAl, derived from measurements (three are those of functionals that match molecular beams, one of them RPBE), the mean absolute error was 0.41 eV (46% of the mean size) in rev-vdW-DF2, 0.50 (55%) in r²SCAN+rVV10, 0.35 (39%) in optB88-vdW and 0.16 (18%) in RPBE. On average rev-vdW-DF2 put the 7 from the gas 0.56 eV (77%) too low, the 5 splittings on the surface 0.29 eV (31%) too low and the 3 recombinations 0.28 eV (22%) too high. In rev-vdW-DF2, 29 differences between them of over 0.2 eV (0.87 on average) were 58% off, and 86% had the right sign. So rev-vdW-DF2 missed our pass mark (0.2 eV and 25%, with differences under 50% off and 85% right in sign). RPBE met it. Trends between faces are barely tested. No measured case had a halogen, a precursor or a large ligand, or was on Mo or a silicide.", "A random 162 steps were searched again on PET-MAD alone, about three times as hard and from another seed. In rev-vdW-DF2 its top was over 0.1 eV lower (about 14% of a typical barrier) in 24, and that much higher in 11. Only 10 of the lower ones were converged saddles that lead to the products, and those were at most 0.5 eV lower.", "As a test of the program alone, VASP made r²SCAN+rVV10 single points on the same structures for 1099 steps of smaller fragments without spin. Its barriers differed from our DFT code's by a mean 0.004 eV (0.6% of their mean size), and by at most 0.03."], "outcome": "The top is a saddle that was converged on DFT's forces, with a negative curvature along its mode. DFT relaxations from its two sides gave the structures before and after it. Those could stop at 0.05 eV/Å, so either may be a shelf and no true minimum.", "top_above_the_reactants_eV": {"rev-vdW-DF2": 2.39, "r²SCAN+rVV10": 2.59, "optB88-vdW": 2.38, "RPBE": 2.24, "range": "0.35 eV, 15% of their mean size (0.21 eV without RPBE)"}, "reaction_energy_eV": {"rev-vdW-DF2": 1.28, "r²SCAN+rVV10": 1.39, "optB88-vdW": 1.31, "RPBE": 1.4, "range": "0.12 eV, 9% of their mean size (0.11 eV without RPBE)", "signs": "agree"}, "rates": {"about": "By transition-state theory, at kT/h over the highest in free energy of the top and the two sides, with no tunnelling, diffusion or count of equivalent paths. Where two fragments meet, a constant is per site, and is to be multiplied by both coverages. The adsorbate's atoms vibrate harmonically on a rigid slab, with imaginary modes and those under 50 cm⁻¹ raised to that, which understates the entropy of what is loosely bound.", "°C": [200, 300, 400], "forward": {"rev-vdW-DF2_zero_point_change_to_the_top_eV": -0.23, "rev-vdW-DF2_prefactor_over_the_top_at_300_°C_per_s": "1.2e+14", "log10_rate_constant_per_s": {"rev-vdW-DF2": [-9.1, -4.9, -2.0], "r²SCAN+rVV10": [-11.2, -6.7, -3.5], "optB88-vdW": [-9.0, -4.9, -2.0], "RPBE": [-7.6, -3.7, -0.9], "range": [3.6, 3.0, 2.6], "range_without_RPBE": [2.2, 1.8, 1.5]}}, "backward": {"rev-vdW-DF2_zero_point_change_to_the_top_eV": -0.04, "rev-vdW-DF2_prefactor_over_the_top_at_300_°C_per_s": "1.3e+14", "log10_rate_constant_per_s": {"rev-vdW-DF2": [2.6, 4.7, 6.2], "r²SCAN+rVV10": [1.8, 4.0, 5.6], "optB88-vdW": [3.1, 5.1, 6.5], "RPBE": [5.5, 7.0, 8.2], "range": [3.7, 3.0, 2.6], "range_without_RPBE": [1.3, 1.1, 0.9]}}}, "in_rev-vdW-DF2": {"apart": {"N2H4*": "N to 1 Mo (×2)", "I*": "I to 3 Mo", "HI*": "I to 3 Mo", "NH2NH*": "N to 2 Mo; N to 1 Mo"}, "along_the_path": {"before": {"eV_against_the_top_on_the_structures_mesh": -2.16, "parting_N4–H6_Å": 1.03, "forming_H6–I7_Å": 3.03, "bonded": "N to 1 Mo; I to 3 Mo"}, "top": {"eV_against_the_top_on_the_structures_mesh": 0.0, "parting_N4–H6_Å": 3.0, "forming_H6–I7_Å": 1.73, "bonded": "N to 1 Mo; I to 3 Mo"}, "after": {"eV_against_the_top_on_the_structures_mesh": -0.56, "parting_N4–H6_Å": 4.36, "forming_H6–I7_Å": 1.75, "bonded": "N to 2 Mo; I to 3 Mo"}}, "at_the_top": {"bonds_to_the_slab_Å": {"N4–Mo(s)": [2.0], "I7–Mo(s)": [2.9, 2.96, 2.98]}, "own_bonds_Å": {"N1–H2": 1.03, "N1–H3": 1.03, "N1–N4": 1.44, "N4–H5": 1.02, "H6–I7": 1.73}, "bader_charge_e": -0.54, "bader_charges_e": {"N1": -0.65, "H2": 0.34, "H3": 0.33, "N4": -0.8, "H5": 0.35, "H6": -0.09, "I7": -0.02}, "work_function_eV": {"clean": 4.27, "with_it": 4.0}, "d_band_centre_of_the_bonded_atoms_when_clean_eV": -0.12, "largest_move_of_a_slab_atom_Å": 0.13, "wavenumbers_cm-1": "67i 22i 34 58 63 87 114 208 325 381 491 518 848 1052 1193 1346 1553 1598 3271 3366 3383", "structure_Å": "N1 0.00 0.00 2.99; H2 -0.29 -0.98 2.87; H3 -0.86 0.57 2.94; N4 0.85 0.34 1.88; H5 1.45 1.12 2.15; H6 3.26 -1.03 3.02; I7 4.56 -1.33 1.91; Mo(s) 0.74 -0.61 0.12; Mo(s) 3.26 -1.10 -0.68; Mo(s) 4.15 -3.60 0.02; Mo(s) 5.02 0.91 0.03"}}, "run_times": ["a search for a fragment's poses with the learned potential PET-MAD (90 atoms): 214 s on 16 vCPUs (Intel Xeon).", "a search for a step's saddles with the learned potential PET-MAD (91 atoms): 2,206 s on 16 vCPUs (Intel Xeon).", "rev-vdW-DF2 search for a saddle and its ends in our DFT code, with the learned potential PET-MAD choosing the steps, 2 runs (91 atoms): 1,598 to 1,748 s each on 16 vCPUs (AMD EPYC, Intel Xeon).", "rev-vdW-DF2 relaxation of a slab in our DFT code (84 atoms): 71 s on 16 vCPUs (Intel Xeon).", "rev-vdW-DF2 single point on a slab in our DFT code, with a search for lower electronic states, 3 runs (84 to 91 atoms): 73 to 942 s each on 16 vCPUs (AMD EPYC, Intel Xeon).", "r²SCAN+rVV10 single point on a slab in our DFT code, with a search for lower electronic states, 2 runs (84 to 91 atoms): 220 to 506 s each on 16 vCPUs (AMD EPYC, Intel Xeon).", "optB88-vdW single point on a slab in our DFT code, with a search for lower electronic states, 2 runs (84 to 91 atoms): 70 to 182 s each on 16 vCPUs (AMD EPYC, Intel Xeon).", "RPBE single point on a slab in our DFT code, with a search for lower electronic states, 2 runs (84 to 91 atoms): 80 to 87 s each on 16 vCPUs (AMD EPYC).", "searches for saddles and their ends with a learned potential, and not DFT (91 atoms): 51 s on one shared H100.", "rev-vdW-DF2 force constants of an adsorbate by finite differences in our DFT code, 2 runs (91 atoms): 780 to 1,241 s each on 16 vCPUs (Intel Xeon)."]}